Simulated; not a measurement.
{"formula": "Cu2NiF5", "space_group": "Cmcm", "property": "relaxed structure and formation energy", "method": {"name": "r²SCAN+U (U = 3 eV on Cu and 2.4 eV on Ni)", "program": "dft", "known_error": "On oxides, oxysalts and halides of mono- and divalent Cu in our tests, each left out of the fit of its elements' energies, it missed measured formation enthalpies by 0.02 eV per atom on average. Its competing phases and elements may have used one too. Put on one zero, their energies agreed within 0.13 meV per atom in nine of ten, but about one magnetic run in fifty ended in another state."}, "notes": ["A learned potential took the relaxation's first steps, and DFT finished it. No distortion of lower symmetry was looked for, except any that an order of spins or orbitals brings, so the crystal may be unstable against one.", "The hull is built from a list of measured and predicted phases of these elements, in the same method. Most of those were relaxed by a learned potential and then loosely by DFT, which in a few left the potential's cell as it was.", "The energies of the metals with a U, and of O₂, F₂ and Cl₂, each have a shift that is fitted to measured formation enthalpies.", "In our tests on fluorides of Cr and Co, the method favoured the metal's higher valence by about 0.2 eV per metal atom, which bears on the energy above the hull.", "The states at the Fermi level are averaged over about 0.1 eV.", "A label such as F1 counts that element's sites, in the structure's order.", "The formation energy is relative to Cu's fitted energy, Ni's fitted energy and F₂'s fitted energy.", "Our list of phases has no other structure of this formula, so none was compared.", "r²SCAN+U can choose the wrong magnetic order, or give one to a crystal that really has none."], "caution": "Some of these results are doubtful; see the notes after them.", "values": {"formation_energy_eV_per_atom": -1.792, "energy_above_hull_meV_per_atom": 130, "band_gap_eV": 0.0, "states_at_fermi_level_per_eV_per_atom": 0.32, "unenhanced_sommerfeld_coefficient_mJ_per_K2_per_mol_of_atoms": 0.77, "density_g_per_cm3": 4.55, "volume_Å3_per_atom": 12.81, "magnetic_order": "ferromagnetic", "kind_of_order_is_decided_in_this_method": false, "net_moment_μB_per_formula_unit": 3.0, "dimensions_of_bonding": 3, "is_polar": false, "nearest_neighbours_Å": {"Ni–F": 1.94, "Cu–F": 2.0}, "neighbours": {"Cu": "6 F (5 at 2.00 to 2.16 and 1 at 2.70 Å)", "Ni": "6 F (2 at 1.94 and 4 at 2.05 Å) [NiF₆ octahedron, angles 82 to 99°]", "F1": "2 Ni at 2.05 Å and 2 Cu at 2.11 Å", "F2": "1 Ni at 1.94 Å and 2 Cu at 2.00 and 2.16 Å", "F3": "3 Cu (2 at 2.03 and 1 at 2.70 Å) and 1 Ni at 2.05 Å"}, "shortest_distances_of_other_pairs_Å": {"Cu–Ni": 3.11, "Cu–Cu": 3.18, "Ni–Ni": 4.0}, "lowest_mixture_of_other_formulas": [{"formula": "CuF2", "space_group": "P2_1/c", "share_of_atoms": 0.562, "formation_energy_eV_per_atom": -1.878, "structure_is_from": "the Materials Project"}, {"formula": "NiF2", "space_group": "P4_2/mnm", "share_of_atoms": 0.375, "formation_energy_eV_per_atom": -2.309, "structure_is_from": "the Materials Project"}, {"formula": "Cu", "share_of_atoms": 0.062}], "energy_above_that_mixture_meV_per_atom": 130}, "structure": {"cell": {"a": 3.996, "b": 10.244, "c": 10.014}, "sites": [["Cu", "8f", 0, 0.1356, 0.0771], ["Ni", "4c", 0, 0.7955, 0.25], ["F", "4c", 0, 0.2526, 0.25], ["F", "8f", 0, 0.0721, 0.6114], ["F", "8f", 0, 0.3369, 0.5967]], "relaxed_in": "r²SCAN+U (U = 3 eV on Cu and 2.4 eV on Ni)", "before_relaxation": {"source": "a calculated one from the Alexandria database", "space_group": "Cmcm", "cell": {"a": 4.019, "b": 10.465, "c": 10.127}, "sites": [["Cu", "8f", 0, 0.134, 0.078], ["Ni", "4c", 0, 0.7961, 0.25], ["F", "4c", 0, 0.2514, 0.25], ["F", "8f", 0, 0.0737, 0.6105], ["F", "8f", 0, 0.3379, 0.5997]]}}, "notes_on_the_results": {"notes": ["Through its 6 F, Cu shares edges with 3 Cu and 3 Ni, and corners with 3 Cu (Cu–F–Cu 111 to 161°) and 1 Ni. Through its 6 F, Ni shares edges with 6 Cu, and corners with 2 Cu and 2 Ni (Ni–F–Ni 155°).", "The lowest calculated mixture of competing phases rests on the fitted energy of Cu, with which that metal's compounds are usually off by 0.1 eV for each of its atoms, and seldom by over 0.3. Alloys and other metal-rich compounds of Cu are left out in r²SCAN+U, and one of them might lower the mixture.", "The magnetic order is undecided, since the lowest states are too close to rank with confidence.", "Occupations of the d shells' natural orbitals, out of 1 for each spin, with U = 3 eV on Cu and 2.4 eV on Ni: Cu, majority 1.00 × 3, 0.99 × 2 and minority 1.00 × 3, 0.99, 0.59; Ni, majority 1.00 × 5 and minority 1.00 × 3, 0.12, 0.09.", "The electrons with a U may settle in several states, and this is the lowest that a search found in this cell.", "The crystal comes out as a metal with its U, which suits insulators: a U favours moments, and an order of charges or orbitals that would open a gap can be missed."]}, "run_times": {"relaxation_and_ground_state": ["The learned potential PET-OMat, first guess at the structure, which DFT may not use (16 atoms): 9 s on 4 vCPUs (AMD EPYC).", "r²SCAN+U single point, 5 runs (16 atoms): from 16 s (24 k-points, spin-polarised, light settings) to 24 s (48 k-points, spin-polarised) on 4 vCPUs, summing to 95 s.", "r²SCAN+U single point, 28 runs (spin-polarised): from 10 s (16 atoms, 180 k-points, light settings) to 64 s (64 atoms, 48 k-points, light settings) on 16 vCPUs (AMD EPYC), summing to 11 min.", "r²SCAN+U search for the lowest filling of the orbitals, 2 runs (16 atoms, 12 k-points, spin-polarised, light settings): 22 s to 2.8 min each on 4 vCPUs.", "r²SCAN+U relaxation (16 atoms, 180 k-points, spin-polarised, 6 steps): 36 s on 16 vCPUs (AMD EPYC).", "r²SCAN+U single point with band energies, 2 runs (16 atoms, 450 k-points, spin-polarised): 27 s (bands at 11 k-points) and 44 s (bands at 223 k-points) on 16 vCPUs (AMD EPYC).", "Together these used 3.8 vCPU-hours."]}}